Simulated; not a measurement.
{"step": "Si2H6* + Br* → SiH3SiH2* + HBr*", "covered_by": "Br*, 4 in the cell, or 3.6 a nm²", "face": "Mo(110)", "about": "Part of a network of reactions for the thermal atomic layer deposition of Mo on itself. The slab was cut from the crystal at rev-vdW-DF2's lattice (a = 3.149 Å), and is 6.7 Å thick, with its lowest 50% of atoms held. In rev-vdW-DF2's tests of this slab with Cl, CO and an adatom, a finer k-mesh than the energies' moved an energy of adsorption by up to 0.03 eV (1.5%), a wider cell (where the site was the same) by 0.02 eV (0.8%), and more held layers by 0.02 eV (0.9%), where the percentages are of those energies' mean size. ", "method": "Plane-wave PAW DFT in our DFT code. rev-vdW-DF2 made the structures and vibrations, from starts that learned potentials proposed, and r²SCAN+rVV10, optB88-vdW and RPBE are single points on those structures. optB88-vdW is close kin to rev-vdW-DF2, so their agreement shows little. RPBE has no dispersion, so it binds large fragments too weakly, to the slab and to each other. A star marks what is adsorbed. Energies are electronic, with no zero-point energy unless they say so. PET-MAD ran with D3 dispersion. The slab is Mo64, with its lowest 32 atoms held, in a cell of 1.12 nm² by 25 Å, with a dipole correction. Its k-mesh is 2×2 shifted for structures and 3×3 for energies, which are extrapolated from a Gaussian smearing of 0.2 eV. Each energy had a search for lower electronic states. rev-vdW-DF2's also tested for a magnet, and the other methods have spin only where it found one. In a bond or a structure the slab's atoms are marked (s) and the layer's (l), and z is from the slab's highest atom under the layer alone. Atoms count as bonded within 1.22 times the sum of their covalent radii plus 0.1 Å, and hollows of different stacking aren't told apart. Wavenumbers are with the slab held still, so by the reduced mass the stretch of a bond to one of its atoms is too low, by up to about half where that atom is much the lighter. The layer is held still too, so the stretch of a heavy atom's bond to one of its light atoms can be several times too low. The layer's copies are spectators, and whatever the equation names is added to them. Every structure has that same count, which stay whole on the slab but are arranged anew, and its energy is taken against the layer alone, as its own search arranged it, which needn't be the lowest way. What is added can squeeze the spectators into the rest of a small cell, which can cost more than on a wide face at this coverage. Only a metal atom that is added, bare or in a complex, may bond to spectators, and not if one of its ligands is their like. Any other bond to one counts as another species, and so as another step. Whether such a layer would form, or last at a process's temperature, isn't tested here. Each reactant and product is at its lowest found, in a cell of its own with the whole layer. But Si2H6* was sought by landing the free molecule, so a lower form may lie behind a barrier. A path may pass through such a form, and the values still count from the given one.", "the_layer_alone_in_rev-vdW-DF2": {"copies_by_their_bonds": {"Br to 3 Mo": 4}}, "search": "The learned potential PET-MAD began 36 scans and 80 guesses with the bonds half made, and refined the lowest.", "known_errors": ["Against 15 barriers of small molecules on Ru, Rh, Ir and NiAl, derived from measurements (three are those of functionals that match molecular beams, one of them RPBE), the mean absolute error was 0.41 eV (46% of the mean size) in rev-vdW-DF2, 0.50 (55%) in r²SCAN+rVV10, 0.35 (39%) in optB88-vdW and 0.16 (18%) in RPBE. On average rev-vdW-DF2 put the 7 from the gas 0.56 eV (77%) too low, the 5 splittings on the surface 0.29 eV (31%) too low and the 3 recombinations 0.28 eV (22%) too high. In rev-vdW-DF2, 29 differences between them of over 0.2 eV (0.87 on average) were 58% off, and 86% had the right sign. So rev-vdW-DF2 missed our pass mark (0.2 eV and 25%, with differences under 50% off and 85% right in sign). RPBE met it. Trends between faces are barely tested. No measured case had a halogen, a precursor or a large ligand, or was on Mo or a silicide.", "That check is of clean faces. Among spectators only two values were checked, water's binding among O on Ru and CO's barrier to burning among O on Rh (with 0.44 of a layer, against the measured 0.5), and the mean absolute error was 0.18 eV (20% of the mean size) in rev-vdW-DF2, 0.33 (37%) in r²SCAN+rVV10, 0.18 (21%) in optB88-vdW and 0.27 (30%) in RPBE. These are too few for a pass.", "A lower arrangement may exist. A fragment that is no step's reactant has seldom had such a start.", "Of 161 random states and tops on covered faces, a search twice as long from another seed found one lower by over 0.1 eV for 29 (18%), by 1.12 eV at most, and only a higher one for 25. It found one for 1 of the 2 that had none.", "In 14 random cases with no spin in the narrower cells, VASP's r²SCAN+rVV10 gave the saddles' heights over their two ends within 0.008 eV of this program's on average (1.0% of their mean size), and 0.04 eV at worst."], "outcome": "Its barrier is unknown, which doesn't show that the step is slow. The search with the potential found no path from these reactants to these products. That may mean that the layer leaves it no room or reacts with it, or only that the search failed.", "notes": ["SiH3SiH2* has no energy on this layer, as no state was found in which both stay whole, with no bond between them that would count as another species."], "doubts": ["Some of these results are doubtful; see the notes after them."], "notes_on_the_results": {"doubts": ["On PET-MAD 44 of 56 starts of Si2H6* broke up, so it may split where it reaches the slab, as most of those starts put it in a ready hole in the layer. Its state is only the lowest that stayed whole."]}, "run_times": ["a search for a fragment's layers with the learned potential PET-MAD (78 atoms): 1,186 s on 16 vCPUs (AMD EPYC).", "anneals by molecular dynamics, and relaxations with a learned potential, and not DFT (68 atoms): 87 s on one shared H100.", "relaxations with a learned potential, and not DFT (68 atoms): 1 s on one shared H100.", "rev-vdW-DF2 relaxation of a slab in our DFT code, 4 runs (68 atoms): 43 to 48 s each on 16 vCPUs (AMD EPYC).", "rev-vdW-DF2 single point on a slab in our DFT code, with a search for lower electronic states (68 atoms): 219 s on 16 vCPUs (AMD EPYC).", "a search for a fragment's poses with the learned potential PET-MAD (72 atoms): 119 s on 16 vCPUs (AMD EPYC).", "a search for a fragment's poses among spectators with the learned potential PET-MAD (76 atoms): 695 s on 16 vCPUs (Intel Xeon).", "a search for a step's saddles with the learned potential PET-MAD (77 atoms): 947 s on 16 vCPUs (Intel Xeon)."]}